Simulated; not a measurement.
{"formula": "Cs3RbK2H6", "space_group": "C2/m", "property": "band gap", "method": {"name": "HSE06, without phonons or spin–orbit coupling, but for the values that name the coupling", "program": "dft", "known_error": "In our tests on 150 semiconductors to which it gave 1 to 4 eV, HSE06 missed the measured gap by 0.3 eV on average, and was up to about 1 eV too narrow in ionic ones."}, "notes": ["Coordinates of k are in the reciprocal axes of the conventional cell."], "values": {"band_gap_eV": 3.45, "gap_type": "indirect", "valence_top_at": "Γ", "conduction_bottom_at": "zone-boundary point k = (1, 0, 0)", "least_direct_gap_eV": 3.51, "least_direct_gap_at": "Γ", "band_gap_with_spin_orbit_eV": 3.45}, "structure": {"cell": {"a": 18.596, "b": 4.215, "c": 8.563, "beta": 104.41}, "sites": [["Cs", "2a", 0, 0, 0], ["Cs", "4i", 0.334, 0, 0.6684], ["Rb", "2c", 0, 0, 0.5], ["K", "4i", 0.332, 0, 0.164], ["H", "4i", 0.1645, 0, 0.6015], ["H", "4i", 0.1732, 0, 0.068], ["H", "4i", 0.4922, 0, 0.2561]], "relaxed_in": "r²SCAN+rVV10", "starting_structure": "a calculated one from the Alexandria database"}, "ground_state": {"method": "r²SCAN+rVV10", "program": "dft", "energy_above_hull_meV_per_atom": 16, "band_gap_eV": 2.76, "magnetic_order": "none"}, "notes_on_the_results": {"notes": ["Spin–orbit coupling doesn't change the gap in r²SCAN on this structure, and so is taken not to change HSE06's."]}, "run_times": {"this_property": ["HSE06 single point with band energies (12 atoms, 36 k-points, bands at 4 k-points): 9 s on 16 vCPUs (AMD EPYC).", "r²SCAN single point, 2 runs (12 atoms): 10 s (36 k-points) and 13 s (135 k-points) on 4 vCPUs (Intel Xeon).", "r²SCAN single point with band energies (12 atoms, 36 k-points, bands at 65 k-points): 14 s on 16 vCPUs (Intel Xeon).", "r²SCAN single point with band energies (12 atoms, 36 k-points, bands at 33 k-points): 14 s on 4 vCPUs (Intel Xeon).", "r²SCAN+SOC single point with band energies (12 atoms, 36 k-points, with a search for the band edges over many further k-points): 11 s on 16 vCPUs (Intel Xeon).", "Together these used 12 vCPU-minutes.", "Of these, the runs added for a study of the band edges with spin–orbit coupling (methods run: r²SCAN, r²SCAN+SOC) used 9.1 vCPU-minutes.", "A calculation may also rest on runs that weren't added for it."]}}